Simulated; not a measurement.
{"formula": "NiIrCu2", "space_group": "P4mm", "property": "orbital make-up of the electronic states", "method": {"name": "r²SCAN, with Löwdin's projections of the states", "program": "our DFT code", "known_error": "In our tests on 61 crystals, our DFT code and VASP agreed within 0.05 eV on a centre and 1 point on a share nine times in ten, but another choice of orbitals often changes a share by 10 to 60% of itself, and typically moves a centre by 0.1 eV, or by 0.3 for an early metal's d and 0.7 for a metal's p."}, "notes": ["Our DFT code projects the states on free atoms' orbitals, made orthogonal by Löwdin's method, and our own script averages over energy, so counts and shares are approximate.", "A shell's centre is the mean energy of the middle 80% of its filled states, over all its element's atoms, and its marks are the means around their 10% and 90% points. Its count includes its share of the bonds, so a formally empty shell has one too.", "Energies are from the Fermi level, and states are counted down to −12 eV. A shell may have gaps between its marks, so its centre is a mean and needn't be a level. Weight in a distant band can pull a mark far out, and the centre too.", "Densities of states are of both spins, and are converged to about 5%, except beside narrow peaks and in dips. Those at the Fermi level are averaged over about 0.1 eV, so beside a steep edge they take in its tail.", "The rest of the states lies in shells that aren't named, such as most elements' outer s, or in no orbital, as between the atoms. Most metals' empty p shells aren't projected on, so their neighbours' counts and shares take in part of that weight.", "These states are calculated without spin–orbit coupling, which would split Ir 5d.", "The remaining notes are on the crystal's structure and ground state.", "The magnetic orders were compared without spin–orbit coupling, which is strong on Ir, and can change which is lowest.", "r²SCAN can give a metal moments that are too large, or that the real one lacks, and can choose the wrong order."], "caution": "The crystal's structure or ground state is in some doubt; see the notes after the results.", "structure": {"cell": {"a": 2.654, "c": 6.857}, "sites": [["Ni", "1a", 0, 0, 0], ["Ir", "1b", 0.5, 0.5, 0.2491], ["Cu", "1a", 0, 0, 0.5202], ["Cu", "1b", 0.5, 0.5, 0.7606]], "relaxed_in": "r²SCAN", "starting_structure": "a calculated one from the Alexandria database"}, "values": {"filled_shells": {"Ni 3d": {"electrons_per_atom": 8.8, "centre_eV": -2.16, "lower_mark_eV": -4.4, "upper_mark_eV": -0.7}, "Ir 5d": {"electrons_per_atom": 8.0, "centre_eV": -3.46, "lower_mark_eV": -6.1, "upper_mark_eV": -0.6}, "Cu 3d": {"electrons_per_atom": 9.8, "centre_eV": -2.87, "lower_mark_eV": -4.4, "upper_mark_eV": -1.5}}, "states_at_the_fermi_level_per_eV_per_atom": 0.52, "mean_states_per_eV_per_atom_in_ranges_from_the_fermi_level": {"−1.5 to 0 eV": 1.25, "−0.3 to 0 eV": 0.71, "0 to 0.3 eV": 0.63, "0 to 1.5 eV": 0.51}, "shares_at_the_fermi_level_percent": {"Ir 5d": 41, "Ni 3d": 28, "Cu 3d": 12, "the rest": 19}, "states_at_the_fermi_level_per_eV_per_atom_of_its_element": {"Ni 3d": 0.59, "Ir 5d": 0.84, "Cu 3d": 0.12}}, "ground_state": {"method": "r²SCAN", "program": "our DFT code", "energy_above_hull_meV_per_atom": 83, "magnetic_order": "ferromagnetic", "kind_of_order_is_decided_in_this_method": false}, "notes_on_the_results": {"notes": ["Within 1.5 eV of the Fermi level the density of states, per eV and atom and averaged over about 0.1 eV, is highest (2.05) at −1.40 eV. Within 1.5 eV of the Fermi level it is lowest (0.25) at the upper end of that range.", "The remaining notes are on the crystal's structure and ground state.", "The magnetic order is undecided, since the lowest states are too close to rank with confidence."]}, "run_times": {"this_property": ["Our DFT code, r²SCAN single point with density of states (4 atoms, 845 k-points, 6,250-point k-mesh for the density of states, spin-polarised): 2.7 min on 4 vCPUs (Intel Xeon)."]}}